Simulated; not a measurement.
{"formula": "LaNiI", "space_group": "P-3m1", "property": "refractive index and optical absorption", "method": {"name": "r²SCAN+rVV10 by independent particles, moved to HSE06's gap, without excitons, local fields, phonons or spin–orbit coupling", "program": "dft", "known_error": "In our tests on 54 crystals with direct gaps over 1.2 eV, it missed the refractive index measured below the gap by 3% on average, while Abbe numbers were about a quarter too high, and absorption near the edge was often only half the measured."}, "notes": ["Local fields would lower the index and the absorption most for light polarised perpendicular to its layers. In our tests on four layered semiconductors, that index less the one within the layers was 0.2 to 0.6 too high, so a large birefringence may be half the real one, and a small one many times too small or of the wrong sign. If p, d or f levels of I form a band edge, spin–orbit coupling mixes them, which can brighten a weak or forbidden transition, though not one that parity forbids. r²SCAN+rVV10 misplaces the f levels of La, so the transitions from or to them are unreliable.", "The onsets share the error of HSE06's gap. In our tests on eight compounds of Cr, Fe, Co or Ni without moments, HSE06's gap was always wider than the measured one, by 0.5 to 2.3 eV, about as much as it lay above plain r²SCAN's.", "Coordinates of k are in the reciprocal axes of the conventional cell."], "caution": "Some of these results are doubtful; see the notes after them.", "values": {"refractive_index_at_long_wavelengths": 4.89, "electronic_permittivity": 24.0, "refractive_index_at_589_nm": 2.48, "refractive_index_at_589_nm_by_polarisation": {"across c": 1.86, "along c": 3.48}, "birefringence_at_long_wavelengths": 2.292, "birefringence_at_589_nm": 1.612, "abbe_number": null, "onset_of_direct_absorption_at_1_per_μm_eV": 0.42, "onset_above_band_gap_eV": 0.1, "onset_of_direct_absorption_at_10_per_μm_eV": 0.5, "direct_absorption_at_589_nm_per_μm": 26, "efficiency_of_an_ideal_solar_cell_0.5_μm_thick_by_direct_absorption_percent": 5.8}, "structure": {"cell": {"a": 4.179, "c": 11.641}, "sites": [["La", "2c", 0, 0, 0.1604], ["Ni", "2d", "1/3", "2/3", 0.0159], ["I", "2d", "1/3", "2/3", 0.6468]], "relaxed_in": "r²SCAN+rVV10", "starting_structure": "a calculated one from the Alexandria database"}, "ground_state": {"method": "r²SCAN+rVV10", "program": "dft", "energy_above_hull_meV_per_atom": 31, "magnetic_order": "none"}, "notes_on_the_results": {"notes": ["Every transition is moved up by 0.16 eV, which makes the least direct gap 0.42 eV, as in HSE06. The band gap in HSE06 is 0.32 eV, and without phonons nothing is absorbed between the two.", "The transition across r²SCAN+rVV10's least direct gap, at a point near k = (0, 0.34, 0.35), is weak: its Kane energy 2|p|²/m is 0.20 eV, as a mean over polarisations (0.27 across c and 0.05 along c). No transition at that point up to 3.0 eV higher has a mean Kane energy of 1 eV. But absorption is strong just above that gap, so the transition across the least direct gap doesn't describe the edge.", "Up to 7 eV, the mean ε₂, smoothed by 0.1 eV, has 5 peaks, of which the lowest in energy and the most prominent are 27 at 0.6 eV, 17 at 1.6 eV, 8.5 at 2.8 eV and 6.7 at 5.8 eV.", "Light of 589 nm lies above the direct gap, so the index there is the real part of a complex one, which we haven't tested and which can change fast with the wavelength. The mean index rises by 0.2356 from 656 to 486 nm, for an Abbe number of 6.4, which doesn't count, since the crystal absorbs at or near those wavelengths.", "Sunlight (AM1.5G) offers 68.7 mA/cm² above the band gap of 0.32 eV, of which a film 500 nm thick on a mirror, with no reflection at its front, absorbs 66.8 by direct transitions. With only the radiative loss of a perfect absorber with that gap, a film's efficiency would be 5.8%.", "Where absorption is strong near so narrow a direct gap, a small error in that gap changes the index greatly, even at long wavelengths. So the index, the permittivity and any birefringence may be far off.", "The remaining notes are on the crystal's structure and ground state.", "In r²SCAN+rVV10, a gap as narrow as this crystal's is often half the real one, or less."]}, "run_times": {"this_property": ["HSE06 single point with band energies, 4 runs (6 atoms, 144 k-points): from 23 s (bands at 6 k-points) to 49 s (bands at 12 k-points) on 16 vCPUs (AMD EPYC), summing to 2.3 min.", "HSE06 single point (6 atoms, 144 k-points): 12 s on 16 vCPUs (AMD EPYC).", "r²SCAN+rVV10 single point with independent-particle optics (6 atoms, 225 k-points, 112 bands, k·p interpolation between the k-points): 79 s on 4 vCPUs (Intel Xeon).", "r²SCAN+rVV10 single point with independent-particle optics (6 atoms, 225 k-points, 1 k-point for the optics, 43 empty bands): 38 s on 4 vCPUs (Intel Xeon).", "Together these used 48 vCPU-minutes."]}}